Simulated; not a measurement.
{"formula": "Pr2Sm2O4Se3", "space_group": "Amm2", "property": "electric field gradients and quadrupole couplings", "method": {"name": "r²SCAN", "program": "our DFT code", "known_error": "In our tests on 74 crystals, 83 quadrupole couplings of various elements lay typically 10% from the measured ones, and within 25% four times in five, though small ones can be far off."}, "notes": ["The gradients are for atoms at rest. Vzz is the tensor's principal value of largest size. A coupling is the size of eQVzz/h, for the isotope's tabulated quadrupole moment Q (Stone, IAEA, INDC(NDS)-0833, 2021). A site's number counts its element's sites in the structure's order.", "Any hyperfine field from the 4f moments of Pr and Sm is left out.", "The remaining notes are on the crystal's structure and ground state.", "Pr and Sm are calculated as trivalent, with their 4f electrons held in the core, so those moments and levels are left out. Their PAW files are pslibrary's, regenerated with an added f projector that was set by agreement with VASP.", "Pr's filled 4f level can really lie above the anions' bands, and narrow the gap greatly. Sm's empty 4f level may really lie below the conduction band, and narrow the gap.", "The gap in r²SCAN is typically 20 to 30% too narrow, by our tests."], "caution": "Some of these results are doubtful; see the notes after them.", "values": {"sites": {"Pr": {"Vzz_1e21_V_per_m2": null}, "Sm1": {"Vzz_1e21_V_per_m2": null}, "Sm2": {"Vzz_1e21_V_per_m2": null}, "O1": {"Vzz_1e21_V_per_m2": -0.78, "asymmetry": 0.12, "Vzz_axis": "along b", "isotope": "17O", "quadrupole_coupling_size_MHz": 0.48, "highest_NQR_line_MHz": 0.144}, "O2": {"Vzz_1e21_V_per_m2": -0.45, "asymmetry": 0.82, "Vzz_axis": "along a", "isotope": "17O", "quadrupole_coupling_size_MHz": 0.279, "highest_NQR_line_MHz": 0.076}, "O3": {"Vzz_1e21_V_per_m2": -0.72, "asymmetry": 0.33, "Vzz_axis": "along b", "isotope": "17O", "quadrupole_coupling_size_MHz": 0.443, "highest_NQR_line_MHz": 0.13}, "Se1": {"Vzz_1e21_V_per_m2": 8.79, "asymmetry": 0.45}, "Se2": {"Vzz_1e21_V_per_m2": 49.9, "asymmetry": 0.04}}}, "structure": {"cell": {"a": 8.498, "b": 3.999, "c": 12.897}, "sites": [["Pr", "4c", 0.2371, 0, 0], ["Sm", "2a", 0, 0, 0.3183], ["Sm", "2b", 0.5, 0, 0.3342], ["O", "2a", 0, 0, 0.9019], ["O", "2b", 0.5, 0, 0.9288], ["O", "4c", 0.2444, 0, 0.4003], ["Se", "2a", 0, 0, 0.6305], ["Se", "4c", 0.355, 0, 0.6739]], "relaxed_in": "r²SCAN", "starting_structure": "a calculated one from the Open Quantum Materials Database"}, "ground_state": {"method": "r²SCAN", "program": "our DFT code", "energy_above_hull_meV_per_atom": 0, "magnetic_order_without_4f_moments": "none"}, "notes_on_the_results": {"notes": ["In 10²¹ V/m², Vzz comes out as +8.4 (asymmetry 0.04) at Pr, −15.0 (asymmetry 0.23) at Sm1 and +15.8 (asymmetry 0.54) at Sm2. That isn't given as a value, since the 4f electrons are frozen as a round shell, which leaves out their own gradient.", "By Löwdin's projections, O1's p orbital along the axis of Vzz holds 1.66 electrons, and the two across it 1.66 each on average; O2's p orbital along the axis of Vzz holds 1.65 electrons, and the two across it 1.66 each on average; O3's p orbital along the axis of Vzz holds 1.66 electrons, and the two across it 1.66 each on average. These counts move charge from anions to cations, so they compare only between sites with like neighbours, and to about 0.03 electron. In our tests an imbalance of under 0.2 electron followed the gradient poorly.", "Where the asymmetry is near 1, Vzz's sign and axis say little."]}, "run_times": {"this_property": ["Our DFT code, r²SCAN single point with electric field gradients (11 atoms, 240 k-points): 15 s on 4 vCPUs (AMD EPYC).", "Our DFT code, r²SCAN single point (11 atoms, 240 k-points): 26 s on 4 vCPUs (AMD EPYC).", "Together these used 2.7 vCPU-minutes."]}}